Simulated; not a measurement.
{"formula": "BaB2S4", "space_group": "Cc", "property": "surface energy and band edges", "of": {"face": "(1 3 1)", "terminations": ["S, with BS2 at 1.44 Å beneath it as cut", "BaS, with BS at 0.12 Å beneath it as cut"]}, "method": {"name": "r²SCAN on a slab", "program": "dft"}, "notes": ["The slab's two sides differ, so its energy and stress are their means, and any pair of numbers is in the order of the terminations.", "The slab is bare and stoichiometric. A learned potential (PET-OMat) chose its cut.", "The remaining notes are on the crystal's structure and ground state.", "The gap in r²SCAN is typically 20 to 30% too narrow, by our tests."], "caution": "Some of these results are doubtful; see the notes after them.", "values": {"mean_surface_energy_J_per_m2": null, "ionisation_energy_eV": null, "electron_affinity_eV": null}, "structure": {"cell": {"a": 6.744, "b": 15.818, "c": 6.059, "beta": 110.32}, "sites": [["Ba", "4a", 0, 0.1539, 0], ["B", "4a", 0.0714, 0.481, 0.9009], ["B", "4a", 0.312, 0.1331, 0.5866], ["S", "4a", 0.1202, 0.2154, 0.5373], ["S", "4a", 0.2484, 0.4875, 0.7144], ["S", "4a", 0.3165, 0.0497, 0.7935], ["S", "4a", 0.4771, 0.1351, 0.4037]], "relaxed_in": "r²SCAN", "starting_structure": "a measured one from the Crystallography Open Database", "slab": {"atoms": 84, "thickness_A": 18.0, "surface_cell": {"a": 9.82, "b": 10.52, "gamma": 101.8}}}, "ground_state": {"method": "r²SCAN", "program": "dft", "energy_above_hull_meV_per_atom": 0, "magnetic_order": "none"}, "notes_on_the_results": {"notes": ["As cut, the slab has an electric field inside, from a polar cut or from charge that passes between its sides, and it wasn't relaxed. Another termination of this face needn't have one. Such a field tilts a slab's levels, and makes its energy depend on its thickness. So its figures are unreliable, and none is given as a value.", "The cut breaks 8.9 Ba–S (3.22 to 3.38 Å) and 2.0 B–S (1.93 to 1.95 Å) bonds per nm², besides 3.0 Ba–S (3.93 to 4.09 Å) contacts, for the two new faces together."], "on_the_method": {"known_error": "None applies, since it gives no value."}}, "run_times": {"this_property": ["The learned potential PET-OMat, first guess at the structure, which DFT may not use (14 atoms): 9 s on 4 vCPUs (AMD EPYC).", "The learned potential PET-OMat, screening and relaxations of candidate slabs, 4 runs (at most 128 atoms): from 96 s (1 face) to 4.3 min (14 faces) on 16 vCPUs, summing to 10 min.", "r²SCAN relaxation in a fixed cell, 2 runs (9 k-points, cell with vacuum, 5 steps): 20 s (28 atoms) and 44 s (42 atoms) on 16 vCPUs (AMD EPYC).", "r²SCAN single point, 6 runs: from 18 s (14 atoms, 42 k-points) to 53 s (28 atoms, 12 k-points, cell with vacuum) on 4 vCPUs (AMD EPYC), summing to 2.7 min.", "r²SCAN single point, 10 runs: from 24 s (42 atoms, 12 k-points, cell with vacuum) to 4.2 min (84 atoms, 36 k-points, cell with vacuum) on 16 vCPUs (AMD EPYC), summing to 17 min.", "r²SCAN single point with band energies (42 atoms, 12 k-points, bands at 20 k-points, cell with vacuum): 56 s on 16 vCPUs (AMD EPYC).", "r²SCAN single point with band energies, 2 runs (14 atoms, bands at 1 k-point): 12 s (20 k-points) and 14 s (24 k-points) on 4 vCPUs (AMD EPYC).", "HSE06 single point with band energies (14 atoms, 20 k-points, bands at 3 k-points): 25 s on 16 vCPUs (AMD EPYC).", "HSE06 single point (28 atoms, 4 k-points, cell with vacuum): 2.9 min on 16 vCPUs (AMD EPYC).", "Together these used 9.1 vCPU-hours.", "These runs were for 5 cuts of its faces together."]}}